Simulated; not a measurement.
{"series": "The resistivity of foreign atoms between the sites of FeSi2 (α phase, with no vacancies)", "what_changes": "the foreign element", "about": "These values are gathered from the members' own records, and the series may have further members that aren't given here. A pair of members is compared in the methods that have both. The methods disagree on it if two put it in opposite orders, each by more than any stated margin, and it's otherwise too close to tell if one is within that margin. Signs are counted likewise. A percentage is null where the mean size is within the margin. Agreement between methods doesn't show that they're right.", "quantities": [{"quantity": "the added resistivity in the dilute limit, in µΩ·cm per at.%, as a mean over directions", "methods_and_checks": ["The cold residual resistivity of a lone relaxed defect, by plane-wave PAW DFT, with no spin–orbit coupling. This method passed its lab check on elemental metals. The main method differed from the measured residual resistivities of 67 solutes and vacancies, in 12 elemental metals, by 30% on average, where our limit for passing is 35%. The 6 vacancies were off by a factor of 1.6 on average (5 too high), and the 12 solutes in cobalt by a factor of 1.6 on average (11 too low). The worst was a magnetic solute, too low by a factor of 4.9 in r²SCAN, but within a quarter in three other functionals. The main method differed from 6 less certain values, among them Ru's only two, by a factor of 2.3 on average. We found no measurement for Rh, Ir or a compound."], "members": [{"member": "C"}, {"member": "N"}, {"member": "O"}, {"member": "Cl as an extra atom that has pushed Fe off its site"}]}]}